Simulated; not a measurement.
{"formula": "Cs2NbBr5Cl", "space_group": "I4mm", "property": "electric field gradients and quadrupole couplings", "method": {"name": "r²SCAN+rVV10", "program": "dft", "known_error": "In our tests on 74 crystals, none a known magnet or with a U, 83 quadrupole couplings lay typically 10% from the measured ones, but small ones can be far off, and in four salts with nearly degenerate d orbitals Fe's Mössbauer splittings were mostly 1.6 to 3 times too large."}, "notes": ["The gradients are for atoms at rest. Vzz is the tensor's principal value of largest size. A coupling is the size of eQVzz/h, for the isotope's tabulated quadrupole moment Q (Stone, IAEA, INDC(NDS)-0833, 2021). A site's number counts its element's sites in the structure's order.", "The gradients are those of the magnetic state, whose order, uneven filling of the orbitals or slight distortion can give a site a gradient or an asymmetry that the structure's symmetry forbids. Where it makes a site's atoms differ, the largest is given. An NQR line leaves out the hyperfine field of that order, which would split it.", "The remaining notes are on the crystal's structure and ground state.", "Without a U, the gap in r²SCAN+rVV10 of a compound with moments on an open d shell can be several times too narrow.", "r²SCAN+rVV10 can choose the wrong magnetic order, or give one to a crystal that really has none."], "structure": {"cell": {"a": 7.674, "c": 10.243}, "sites": [["Cs", "4b", 0, 0.5, 0], ["Nb", "2a", 0, 0, 0.2481], ["Br", "2a", 0, 0, 0.4971], ["Br", "8c", 0.2402, 0.2402, 0.2501], ["Cl", "2a", 0, 0, 0.0158]], "relaxed_in": "r²SCAN+rVV10", "starting_structure": "a calculated one from the Alexandria database"}, "values": {"sites": {"Cs": {"Vzz_1e21_V_per_m2": -2.0, "asymmetry": 0.62, "isotope": "133Cs", "quadrupole_coupling_size_MHz": 0.166, "highest_NQR_line_MHz": 0.034}, "Nb": {"Vzz_1e21_V_per_m2": 10.1, "asymmetry": 0.0, "isotope": "93Nb", "quadrupole_coupling_size_MHz": 78.1, "highest_NQR_line_MHz": 13.0}, "Br1": {"Vzz_1e21_V_per_m2": 13.8, "asymmetry": 0.0, "isotope": "79Br", "quadrupole_coupling_size_MHz": 103, "highest_NQR_line_MHz": 51.4}, "Br2": {"Vzz_1e21_V_per_m2": 17.8, "asymmetry": 0.47, "isotope": "79Br", "quadrupole_coupling_size_MHz": 133, "highest_NQR_line_MHz": 69.0}, "Cl": {"Vzz_1e21_V_per_m2": 5.65, "asymmetry": 0.0, "Vzz_axis": "along c (towards a neighbouring Nb)", "isotope": "35Cl", "quadrupole_coupling_size_MHz": 11.2, "highest_NQR_line_MHz": 5.58}}}, "ground_state": {"method": "r²SCAN+rVV10", "program": "dft", "energy_above_hull_meV_per_atom": 0, "magnetic_order": "antiferromagnetic"}, "notes_on_the_results": {"notes": ["By Löwdin's projections, Cl's p orbital along the axis of Vzz holds 1.72 electrons, and the two across it 1.81 each on average. These counts move charge from anions to cations, so they compare only between sites with like neighbours, and to about 0.03 electron. In our tests an imbalance of under 0.2 electron followed the gradient poorly."]}, "run_times": {"this_property": ["r²SCAN+rVV10 single point with electric field gradients (18 atoms, 64 k-points, spin-polarised): 44 s on 16 vCPUs (Intel Xeon).", "r²SCAN+rVV10 single point (18 atoms, 64 k-points, spin-polarised): 45 s on 16 vCPUs (Intel Xeon).", "Together these used 24 vCPU-minutes."]}}